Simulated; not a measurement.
{"material": "amorphous Ti₀.₆Ga₀.₄O₁.₈ on 4H-SiC", "family": "amorphous insulators on GaN and silicon carbide", "design": {"channel": "4H-SiC", "host": "Ti", "guest": "Ga", "share": 0.4, "nitrogen": 0}, "what": "one cell of amorphous Ti₀.₆Ga₀.₄O₁.₈", "formula": "Ga16Ti24O72", "method": "Quenched from the melt with the learned potential PET-MAD, which also gave the vibrations, and relaxed with its cell in r²SCAN (our DFT code). The gap with vibrations is from one snapshot, so its difference from the gap at rest is noisy. A gap is at Γ. It passes over one filled level for every 20 anions, and up to as many empty ones that are spread over fewer than ten atoms. The optical permittivity is from r²SCAN in VASP.", "check_against_measurements": {"summary": "Barriers for holes were compared with 18 photoemission values from three groups, mostly of simple oxides on GaN. A change of insulator within one group's values was 0.63 eV off, against 1.03 eV for predicting no change, but among the metal oxides alone it was hardly better than predicting no change. Barriers for electrons failed the same check (1.6 eV off, no better than no change), and oxynitrides, the interface's own dipole and the other properties are unchecked.", "properties": {"barrier for holes": {"bar": "missed, with an error in a change of 0.63 eV, where 0.5 was allowed and predicting no change gives 1.03", "least_change_taken_as_resolved": "0.65 eV"}}, "failed": {"barrier for electrons": "an error in a change of 1.63 eV, against a bar of 0.50 and 1.60 for predicting no change"}}, "known_limit": "Against 12 measured cases on GaN and SiC, ten of this method's conduction edges were within about 0.8 eV, as often high as low. MgO's was about 3 eV too low, and that of an oxide of Al and Ti 1.5 eV too high. So a change in the barrier for electrons between insulators was no better than predicting none.", "caveats": ["By our own rule, a cell is partly crystallised if its cations' strongest Bragg peak is over half a perfect crystal's. Glassy ones have 0.15 to 0.4 of it, and some lie between.", "The hybrid's gaps of these glasses can miss those of real films by about 2 eV either way. Silica's is 9.9 eV against a measured 8.9 (Afanas'ev and Stesmans, 2000), and MgO's barriers on GaN are 2.3 eV for holes and 0.1 for electrons, against a measured 1.2 and 2.8 (Supardan and colleagues, 2019)."], "quench_ps": 14.4, "partly_crystallised": false, "density_g_cm3": 3.846, "optical_permittivity_zz": 3.982, "gap_ev": {"r2scan": 3.405, "hse06": 4.666, "dielectric_dependent_pbe0": 5.448, "dielectric_dependent_pbe0_with_vibrations": 5.126}, "cations": {"Ga": {"anions_around": 4.5, "median_bond_angstrom": 1.88}, "Ti": {"anions_around": 5.292, "median_bond_angstrom": 1.923}}, "largest_force_left_ev_angstrom": 0.027, "structure_from_learned_potential": {"lattice_angstrom": [[11.438, 0.0, 0.0], [0.0, 11.438, 0.0], [0.0, 0.0, 11.438]], "sites_fractional": [["Ti", 0.0564, 0.4689, 0.967], ["Ga", 0.5029, 0.7691, 0.7247], ["O", 0.4768, 0.6057, 0.053], ["Ti", 0.0534, 0.1363, 0.3399], ["O", 0.5841, 0.4007, 0.9205], ["O", 0.9037, 0.3359, 0.6559], ["Ti", 0.2, 0.8998, 0.1397], ["Ti", 0.4478, 0.3596, 0.3396], ["Ti", 0.2962, 0.5449, 0.7407], ["O", 0.6172, 0.9743, 0.4388], ["Ti", 0.7373, 0.3975, 0.9968], ["O", 0.438, 0.2057, 0.8423], ["O", 0.2347, 0.0369, 0.2264], ["O", 0.176, 0.6197, 0.5839], ["O", 0.4328, 0.9166, 0.6679], ["O", 0.8312, 0.7538, 0.9376], ["O", 0.6126, 0.6686, 0.8003], ["O", 0.0464, 0.9794, 0.1042], ["O", 0.5568, 0.4689, 0.3442], ["Ti", 0.5694, 0.2134, 0.5611], ["O", 0.2444, 0.0578, 0.7019], ["O", 0.9442, 0.0004, 0.3214], ["O", 0.1524, 0.0505, 0.4444], ["Ti", 0.3003, 0.8716, 0.893], ["O", 0.819, 0.9668, 0.5558], ["Ti", 0.0973, 0.7178, 0.8627], ["O", 0.1901, 0.8263, 0.2707], ["O", 0.8109, 0.6012, 0.1987], ["O", 0.5212, 0.2191, 0.3912], ["O", 0.7748, 0.12, 0.7979], ["O", 0.8997, 0.4582, 0.0232], ["Ti", 0.7071, 0.4861, 0.2801], ["Ti", 0.5445, 0.0588, 0.3157], ["Ga", 0.8038, 0.231, 0.2251], ["O", 0.348, 0.8643, 0.0722], ["O", 0.9344, 0.7684, 0.157], ["Ti", 0.5609, 0.5644, 0.9292], ["Ti", 0.9094, 0.9169, 0.178], ["O", 0.7563, 0.2422, 0.0674], ["Ga", 0.2834, 0.1911, 0.1744], ["Ga", 0.4645, 0.1223, 0.9801], ["Ti", 0.0404, 0.1379, 0.0607], ["O", 0.1419, 0.2475, 0.5696], ["O", 0.1658, 0.5438, 0.3187], ["O", 0.6665, 0.4317, 0.137], ["O", 0.7943, 0.3616, 0.3138], ["Ga", 0.2545, 0.9425, 0.3758], ["O", 0.564, 0.7578, 0.5646], ["O", 0.7246, 0.109, 0.3014], ["Ti", 0.738, 0.3686, 0.6706], ["Ga", 0.0016, 0.3209, 0.5322], ["O", 0.8045, 0.988, 0.0738], ["O", 0.4225, 0.513, 0.8373], ["O", 0.1593, 0.8314, 0.9737], ["Ga", 0.4771, 0.8882, 0.5058], ["Ga", 0.8524, 0.7049, 0.3203], ["O", 0.0003, 0.7292, 0.7447], ["Ga", 0.2891, 0.3017, 0.5726], ["Ti", 0.8608, 0.6328, 0.0442], ["O", 0.644, 0.8911, 0.7745], ["Ga", 0.4681, 0.7633, 0.0429], ["O", 0.3489, 0.387, 0.4543], ["O", 0.9606, 0.1883, 0.1918], ["O", 0.1865, 0.1805, 0.0423], ["O", 0.3118, 0.3909, 0.7035], ["O", 0.5599, 0.9585, 0.2028], ["O", 0.378, 0.6669, 0.6733], ["O", 0.16, 0.2538, 0.2851], ["O", 0.5832, 0.083, 0.6552], ["O", 0.9554, 0.2022, 0.4345], ["Ti", 0.9297, 0.8383, 0.6414], ["Ga", 0.2518, 0.7592, 0.6128], ["O", 0.5665, 0.334, 0.6748], ["O", 0.7191, 0.2522, 0.5509], ["O", 0.3119, 0.8324, 0.4872], ["O", 0.7853, 0.858, 0.3025], ["O", 0.0439, 0.3495, 0.8579], ["Ti", 0.0864, 0.5922, 0.447], ["O", 0.434, 0.1504, 0.132], ["Ga", 0.191, 0.4119, 0.2388], ["Ga", 0.4679, 0.357, 0.8006], ["O", 0.6145, 0.0624, 0.9734], ["Ga", 0.6487, 0.9395, 0.074], ["O", 0.7326, 0.6236, 0.3989], ["Ga", 0.7728, 0.1175, 0.9632], ["O", 0.3434, 0.3519, 0.2133], ["O", 0.2165, 0.8059, 0.7665], ["O", 0.377, 0.0114, 0.8869], ["O", 0.421, 0.7718, 0.8781], ["Ti", 0.404, 0.0725, 0.7221], ["O", 0.0067, 0.4654, 0.4763], ["O", 0.7877, 0.3406, 0.835], ["Ti", 0.7301, 0.0086, 0.7004], ["O", 0.975, 0.709, 0.4244], ["O", 0.7115, 0.509, 0.6217], ["O", 0.6203, 0.7948, 0.0297], ["O", 0.7233, 0.5664, 0.9696], ["Ti", 0.9359, 0.2526, 0.7974], ["O", 0.0634, 0.9146, 0.6045], ["O", 0.9382, 0.1547, 0.942], ["Ga", 0.6895, 0.6516, 0.5486], ["O", 0.0034, 0.1326, 0.7089], ["O", 0.3979, 0.1855, 0.6019], ["Ti", 0.1145, 0.0719, 0.6162], ["O", 0.1748, 0.5709, 0.8474], ["O", 0.7957, 0.7297, 0.6468], ["O", 0.1372, 0.4272, 0.0876], ["Ti", 0.7489, 0.7683, 0.8058], ["O", 0.0176, 0.633, 0.9827], ["O", 0.4111, 0.9956, 0.391], ["Ti", 0.7859, 0.9872, 0.3964], ["O", 0.8588, 0.9063, 0.7641]]}, "structure_after_r2scan": {"lattice_angstrom": [[11.49, 0.054, 0.043], [0.054, 11.597, 0.053], [0.043, 0.053, 11.069]], "sites_fractional": [["Ti", 0.0589, 0.471, 0.9616], ["Ga", 0.4956, 0.7723, 0.7193], ["O", 0.4798, 0.6255, 0.051], ["Ti", 0.059, 0.1278, 0.3431], ["O", 0.5866, 0.401, 0.9221], ["O", 0.8979, 0.3343, 0.6476], ["Ti", 0.2069, 0.9021, 0.1313], ["Ti", 0.4497, 0.3626, 0.3371], ["Ti", 0.2991, 0.5396, 0.7354], ["O", 0.6102, 0.9961, 0.4468], ["Ti", 0.7387, 0.4032, 0.9969], ["O", 0.4346, 0.209, 0.8534], ["O", 0.2207, 0.042, 0.2267], ["O", 0.1859, 0.5983, 0.5748], ["O", 0.4256, 0.9201, 0.6634], ["O", 0.835, 0.7599, 0.9513], ["O", 0.5965, 0.6693, 0.8015], ["O", 0.0482, 0.9782, 0.0884], ["O", 0.5594, 0.4687, 0.3546], ["Ti", 0.5681, 0.2091, 0.5586], ["O", 0.2389, 0.0316, 0.7302], ["O", 0.9472, 0.9985, 0.3226], ["O", 0.1568, 0.043, 0.4543], ["Ti", 0.2812, 0.8935, 0.8377], ["O", 0.8087, 0.9639, 0.5655], ["Ti", 0.1035, 0.7156, 0.8595], ["O", 0.1764, 0.8329, 0.267], ["O", 0.8097, 0.6018, 0.1996], ["O", 0.518, 0.2232, 0.3877], ["O", 0.776, 0.1248, 0.8009], ["O", 0.9015, 0.4644, 0.0166], ["Ti", 0.7085, 0.4879, 0.2881], ["Ti", 0.5355, 0.0644, 0.2974], ["Ga", 0.8119, 0.2323, 0.2326], ["O", 0.3571, 0.8668, 0.1022], ["O", 0.9362, 0.7681, 0.1691], ["Ti", 0.5589, 0.5643, 0.9313], ["Ti", 0.9211, 0.9187, 0.1782], ["O", 0.7618, 0.2519, 0.0721], ["Ga", 0.2844, 0.1897, 0.18], ["Ga", 0.4677, 0.1171, 0.9879], ["Ti", 0.051, 0.1382, 0.0588], ["O", 0.1421, 0.2399, 0.5739], ["O", 0.1753, 0.5443, 0.3061], ["O", 0.664, 0.4412, 0.1396], ["O", 0.7977, 0.364, 0.3185], ["Ga", 0.2547, 0.9403, 0.3706], ["O", 0.5652, 0.7646, 0.5592], ["O", 0.725, 0.1108, 0.2962], ["Ti", 0.7333, 0.3656, 0.6698], ["Ga", 0.004, 0.312, 0.5286], ["O", 0.811, 0.9889, 0.0741], ["O", 0.4196, 0.51, 0.8427], ["O", 0.1731, 0.8443, 0.9509], ["Ga", 0.4806, 0.8951, 0.4984], ["Ga", 0.8552, 0.7064, 0.322], ["O", 0.9957, 0.7286, 0.7519], ["Ga", 0.2858, 0.2978, 0.5719], ["Ti", 0.8656, 0.6325, 0.0447], ["O", 0.6325, 0.8926, 0.7721], ["Ga", 0.4612, 0.7801, 0.0206], ["O", 0.3438, 0.3854, 0.4504], ["O", 0.9681, 0.1858, 0.193], ["O", 0.1982, 0.1801, 0.0367], ["O", 0.3145, 0.3863, 0.7047], ["O", 0.5737, 0.9462, 0.2081], ["O", 0.3866, 0.6554, 0.6621], ["O", 0.1641, 0.2526, 0.2924], ["O", 0.5752, 0.088, 0.6739], ["O", 0.9555, 0.1912, 0.4372], ["Ti", 0.9143, 0.8406, 0.6608], ["Ga", 0.2642, 0.7345, 0.5856], ["O", 0.5614, 0.3306, 0.671], ["O", 0.716, 0.2419, 0.5505], ["O", 0.3229, 0.8255, 0.4702], ["O", 0.7834, 0.8588, 0.3144], ["O", 0.0453, 0.356, 0.8474], ["Ti", 0.0893, 0.5799, 0.4381], ["O", 0.4392, 0.1366, 0.1516], ["Ga", 0.195, 0.4066, 0.2379], ["Ga", 0.4669, 0.3566, 0.8062], ["O", 0.6206, 0.071, 0.9844], ["Ga", 0.6591, 0.938, 0.0721], ["O", 0.737, 0.6245, 0.4058], ["Ga", 0.7776, 0.1248, 0.9704], ["O", 0.3474, 0.3473, 0.2045], ["O", 0.2101, 0.7917, 0.7334], ["O", 0.3919, 0.0078, 0.8912], ["O", 0.3998, 0.7853, 0.8639], ["Ti", 0.414, 0.0756, 0.7293], ["O", 0.0164, 0.4495, 0.4594], ["O", 0.7867, 0.3431, 0.8339], ["Ti", 0.7247, 0.0099, 0.7092], ["O", 0.9799, 0.6955, 0.4242], ["O", 0.7059, 0.5072, 0.6273], ["O", 0.6175, 0.8108, 0.9942], ["O", 0.7244, 0.5721, 0.9621], ["Ti", 0.937, 0.2578, 0.7964], ["O", 0.043, 0.924, 0.6175], ["O", 0.9413, 0.1656, 0.9472], ["Ga", 0.689, 0.6543, 0.5592], ["O", 0.0051, 0.136, 0.7161], ["O", 0.3886, 0.1776, 0.6032], ["Ti", 0.1151, 0.0633, 0.6284], ["O", 0.1755, 0.5679, 0.8419], ["O", 0.7842, 0.731, 0.6683], ["O", 0.1354, 0.4177, 0.0835], ["Ti", 0.7257, 0.7713, 0.8343], ["O", 0.0273, 0.636, 0.988], ["O", 0.4091, 0.9997, 0.3798], ["Ti", 0.7762, 0.9889, 0.3991], ["O", 0.8456, 0.9081, 0.786]]}, "run_times": ["r²SCAN and HSE06 on the channel's crystal in our DFT code (8 atoms): 8 s on 16 vCPUs (Intel Xeon).", "melt, quench and vibrations of the glass with PET-MAD, 6 runs (112 atoms): 2,426 to 2,593 s each on 4 vCPUs (AMD EPYC).", "r²SCAN relaxation of the glass in our DFT code, 6 runs (112 atoms): 169 to 519 s each on 16 vCPUs (AMD EPYC).", "levels of the glass in our DFT code, once with HSE06 and twice with dielectric-dependent PBE0, 6 runs (112 atoms): 354 to 638 s each on 16 vCPUs (AMD EPYC).", "melt and quench of the insulator on the channel with PET-MAD, 10 runs (278 atoms): 991 to 1,732 s each on 16 vCPUs (AMD EPYC, Intel Xeon).", "r²SCAN relaxation of the stack in our DFT code, 10 runs (374 atoms): 245 to 573 s each on 16 vCPUs (Intel Xeon)."]}